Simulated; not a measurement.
{"material": "amorphous Zn₈₀Mg₁₁Ga₉ oxide", "nominal_atomic_percent": {"Ga": 4.4, "Mg": 5.38, "O": 51.1, "Zn": 39.12}, "how_its_cells_were_made": "The learned potential PET-MAD-S 1.6 cooled 6 melts of about 100 atoms (starting temperature 2300 to 2500 K) at 51 to 160 K/ps, with its pressure corrected to DFT's, to 45% of their starting temperature, and then to 300 K in a few ps. VASP, in r²SCAN+rVV10 without spin, then relaxed each glass's atoms and volume at 0 K. Springs kept the hot anions from pairing. So fast a quench leaves more disorder than a real glass has, and the composition may really crystallise or unmix.", "cell": "Number 1 of 6. One cell's values scatter about the glass's.", "atoms_in_the_cell": {"Ga": 4, "Mg": 6, "O": 51, "Zn": 39}, "structure": {"method": "A learned potential's quench, last relaxed in r²SCAN+rVV10 by our DFT code.", "cubic_cell_side_angstrom": 10.664, "positions_angstrom": {"Ga": [[7.7, 5.04, 6.04], [2.43, 2.95, 8.27], [9.16, 0.19, 9.03], [2.51, 4.21, 3.74]], "Mg": [[9.02, 1.2, 3.54], [1.11, 5.85, 9.81], [7.22, 2.95, 8.78], [8.06, 6.42, 3.24], [4.99, 2.67, 0.12], [6.31, 5.85, 8.32]], "O": [[3.19, 2.31, 9.86], [5.78, 2.29, 4.49], [9.4, 4.46, 6.08], [7.04, 5.07, 4.32], [9.94, 8.27, 6.5], [3.95, 8.87, 3.02], [0.91, 3.93, 8.62], [0.13, 10.0, 8.75], [6.06, 8.96, 0.75], [3.62, 4.13, 7.54], [1.11, 3.37, 4.5], [1.08, 8.18, 3.71], [4.52, 6.69, 8.1], [2.73, 5.08, 10.56], [8.9, 1.82, 8.25], [10.37, 0.15, 2.7], [8.15, 0.34, 5.07], [1.44, 6.33, 6.43], [8.45, 3.6, 10.32], [2.3, 1.53, 7.12], [6.64, 4.13, 7.23], [7.62, 6.84, 9.4], [2.23, 5.87, 2.96], [3.94, 4.35, 4.9], [4.36, 10.06, 9.0], [6.28, 3.05, 1.67], [0.32, 2.76, 0.56], [1.85, 10.38, 0.66], [6.97, 7.96, 3.69], [2.7, 0.47, 4.04], [7.57, 0.25, 2.36], [4.37, 0.95, 1.37], [10.21, 6.41, 8.64], [5.24, 6.01, 2.09], [9.97, 8.28, 0.84], [5.65, 9.79, 5.42], [6.41, 1.45, 10.07], [5.48, 1.5, 7.29], [7.24, 6.76, 6.65], [8.13, 5.73, 1.48], [1.91, 7.75, 9.34], [8.99, 3.08, 3.01], [2.87, 9.41, 6.73], [5.7, 4.38, 9.82], [4.33, 7.01, 5.14], [0.32, 0.26, 5.6], [0.11, 5.66, 0.79], [7.76, 9.67, 8.54], [9.9, 6.12, 3.78], [9.17, 0.55, 0.18], [3.27, 3.42, 2.21]], "Zn": [[6.98, 9.85, 3.87], [3.06, 10.37, 2.22], [9.55, 4.18, 1.3], [6.18, 0.16, 8.66], [5.02, 3.3, 6.28], [3.79, 9.71, 4.91], [3.52, 5.55, 1.52], [4.65, 2.19, 2.92], [6.47, 0.94, 5.75], [0.79, 7.77, 7.75], [1.63, 1.7, 5.22], [1.24, 10.44, 7.25], [5.52, 7.95, 2.27], [9.15, 6.59, 10.66], [6.09, 0.15, 1.05], [9.04, 9.76, 1.56], [7.09, 3.34, 3.41], [2.88, 7.46, 3.89], [2.1, 3.32, 0.61], [8.69, 7.46, 7.82], [3.32, 0.39, 10.27], [10.06, 2.96, 9.4], [9.35, 9.98, 6.03], [10.05, 4.21, 4.25], [4.02, 5.16, 9.19], [5.16, 5.58, 4.02], [0.93, 10.04, 3.94], [0.38, 6.85, 2.29], [3.38, 5.86, 6.47], [0.11, 5.06, 7.23], [3.91, 0.36, 7.28], [0.79, 8.97, 10.4], [3.58, 8.33, 8.4], [6.07, 7.86, 5.57], [7.88, 2.03, 0.71], [6.58, 4.93, 0.8], [7.0, 8.48, 9.95], [0.17, 7.13, 5.12], [0.34, 0.95, 1.06]]}}, "density": {"method": "The volume that VASP's r²SCAN+rVV10 gave after the learned potential's quench.", "known_error": "It was 4% from the measured density (root mean square) in 45 oxide glasses and dense films.", "g_per_cm3": 5.19}, "thermal_conductivity": {"method": "Calculated by the harmonic theory of Allen and Feldman, in r²SCAN+rVV10 without spin, by our plane-wave PAW DFT code. That relaxed the cell's atoms again at its volume, to 0.003 eV/Å, and found its force constants by perturbation theory, at 500 eV and Γ. They were interpolated to 4×4×4 wavevectors, with the long-ranged forces of the Born charges. A mode's diffusivity sums its couplings to the others by the heat flux, and we gave that sum's delta function a Gaussian's standard deviation of 1 meV, which is four spacings of the lower half of the modes. The modes have Bose–Einstein statistics, and the structure is frozen at every temperature. Anharmonicity, the long free paths of sound waves, any electrons' heat and a film's interfaces are left out.", "known_error": "It usually reads low, and it failed its check on films. For about 55 bulk oxide glasses at room temperature, it gave a median 0.8 of the measured value, and 0.65 to 1.1 for eight in ten. About a quarter of those were measured as diffusivities, which we multiplied by our own heat capacities. For 19 oxide and nitride films the median was 0.8 too, but that range was 0.5 to 1.6, and it predicted the changes between one laboratory's films no better than assuming none. In–Zn and In–Ga–Zn oxides read 0.45 to 0.75, and no oxide of Hf or Zr could be checked. Other temperatures are nearly unchecked, and the cold values can be much lower still, as Si₃N₄'s was at 100 K.", "at_300_k_w_per_m_k": 0.744, "along_x_y_and_z_at_300_k_w_per_m_k": [0.82, 0.708, 0.703], "by_temperature_w_per_m_k": {"100 K": 0.442, "150 K": 0.567, "200 K": 0.65, "250 K": 0.705, "300 K": 0.744, "400 K": 0.789, "500 K": 0.814, "600 K": 0.828}}, "dielectric_response": {"method": "Perturbation theory in r²SCAN+rVV10 by our DFT code, on a shifted 2×2×2 mesh, with the ions' part from the harmonic modes at Γ. One soft mode can dominate that part in a cell.", "known_error": "These weren't themselves checked against measurements. In 356 oxide cells both constants were a median 2% above those of a method in VASP, whose static constant erred by about 25% against measured oxides. That one was 1.6 to 1.8 times too high for five of nine films with much La or Zr, and only 0.4 to 0.6 of the four highest measured constants, those of Nb₂O₅, SrTa₂O₆, LaLuO₃ and a bismuth borate.", "electronic_dielectric_constant": 3.96, "static_dielectric_constant": 11.2, "mean_born_charges_e": {"Ga": 2.68, "Mg": 2.04, "O": -2.01, "Zn": 2.04}}, "notes_on_the_results": {"remarks": ["2 of the 6 melts showed Bragg peaks at first, and ended amorphous only when cooled again, faster."]}, "run_times": ["r²SCAN+rVV10 relaxation, perturbation theory with a field and Allen–Feldman sums in our DFT code (100 atoms): 619 s on 16 vCPUs (AMD EPYC)."]}